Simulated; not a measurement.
{"formula": "Ca6RhPd5", "space_group": "Cmmm", "property": "electric field gradients and quadrupole couplings", "method": {"name": "r²SCAN", "program": "our DFT code", "known_error": "In our tests on 74 crystals, 83 quadrupole couplings of various elements lay typically 10% from the measured ones, and within 25% four times in five, though small ones can be far off."}, "notes": ["The gradients are for atoms at rest. Vzz is the tensor's principal value of largest size. A coupling is the size of eQVzz/h, for the isotope's tabulated quadrupole moment Q (Stone, IAEA, INDC(NDS)-0833, 2021). A site's number counts its element's sites in the structure's order."], "caution": "Some of these results are doubtful; see the notes after them.", "values": {"sites": {"Ca1": {"Vzz_1e21_V_per_m2": -0.41, "asymmetry": 0.54, "Vzz_axis": "along a", "isotope": "43Ca", "quadrupole_coupling_size_MHz": 0.407, "highest_NQR_line_MHz": 0.085}, "Ca2": {"Vzz_1e21_V_per_m2": -0.3, "asymmetry": 0.37, "Vzz_axis": "along its bonds to Pd and Rh", "isotope": "43Ca", "quadrupole_coupling_size_MHz": 0.299, "highest_NQR_line_MHz": 0.063}, "Rh": {"Vzz_1e21_V_per_m2": null}, "Pd1": {"Vzz_1e21_V_per_m2": -1.83, "asymmetry": 0.47, "isotope": "105Pd", "quadrupole_coupling_size_MHz": 29.2, "highest_NQR_line_MHz": 8.4}, "Pd2": {"Vzz_1e21_V_per_m2": 0.98, "asymmetry": 0.14, "isotope": "105Pd", "quadrupole_coupling_size_MHz": 15.7, "highest_NQR_line_MHz": 4.69}, "Pd3": {"Vzz_1e21_V_per_m2": 0.72, "asymmetry": 0.42, "isotope": "105Pd", "quadrupole_coupling_size_MHz": 11.5, "highest_NQR_line_MHz": 3.35}}}, "structure": {"cell": {"a": 4.925, "b": 14.769, "c": 6.972}, "sites": [["Ca", "4k", 0, 0, 0.2472], ["Ca", "8n", 0, 0.3353, 0.2489], ["Rh", "2b", 0.5, 0, 0], ["Pd", "2c", 0.5, 0, 0.5], ["Pd", "4i", 0, 0.1667, 0], ["Pd", "4j", 0, 0.1682, 0.5]], "relaxed_in": "r²SCAN", "starting_structure": "a calculated one from the Alexandria database"}, "ground_state": {"method": "r²SCAN", "program": "our DFT code", "energy_above_hull_meV_per_atom": 37, "magnetic_order": "none"}, "notes_on_the_results": {"notes": ["In 10²¹ V/m², Vzz comes out as +0.55 (asymmetry 0.03) at Rh. That isn't given as a value, since it changes much with the k-points.", "At Ca1, a coarser mesh of k-points changes the gradient by 9%.", "At Ca2, a coarser mesh of k-points changes the gradient by 13%.", "The gradient at Pd1, Pd2 and Pd3 is what is left of large parts that cancel. In our repeats of gradients over 0.3 × 10²¹ V/m² that passed our other checks, our DFT code's and VASP's sizes differed by over a quarter at 3 of 36 sites of Pd and 12 of 55 of Pt.", "At Pd1, Pd2 and Pd3, a coarser mesh of k-points may change the gradient by up to a quarter, or by 0.04 × 10²¹ V/m² where it is small."]}, "run_times": {"this_property": ["Our DFT code, r²SCAN single point with electric field gradients, 2 runs (12 atoms): 10 s (360 k-points) and 21 s (756 k-points) on 16 vCPUs (AMD EPYC)."]}}